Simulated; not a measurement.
{"molecule": "LaCl2(SH)", "what": "How dichloro(sulfanyl)lanthanum ionises, takes up an electron and breaks into ions, in the gas", "formula": "HCl2LaS", "ligands": {"SH": "sulfanyl"}, "about": "Each species is calculated as one molecule in vacuum, in its lowest form found. Molecules are chosen to fill series, and some have never been made.", "series": ["The ions of MCl2(SH), in the gas", "The ions of LaCl2X, in the gas", "The ions of LaCl₃₋ₙ(SH)ₙ, in the gas", "Ions by the loss of Cl from MCl2(SH), in the gas", "Ions by the loss of Cl from LaCl2X, in the gas", "Ions by the loss of SH from MCl2(SH), in the gas", "Ions by the loss of X from LaCl2X, in the gas"], "method": {"program": "PySCF 2.15.1, with density fitting. Our own code converges most of its orbitals, by direct minimisation, moves the atoms, and does some of its sums in a faster order.", "structures": "Relaxed in ωB97X-D3(BJ) and def2-TZVP (def2-SVP on C and H past 12 atoms), with core potentials beyond Kr, and with diffuse s and p functions for an anion. Differences of its forces gave the harmonic vibrations. Hirshfeld's charges and spins rest on spherical, spin-restricted Hartree–Fock atoms in their ground configurations, with fractional fillings.", "search": "A neutral's shapes, conformers and spins were searched with the learned potential OrbMol-v2, and then with DFT. Each ion was relaxed in its likely spins, first in def2-SVP, from the neutral's structure, from forms that the potential proposed and, with up to 8 atoms, from stretched and bent ones. It's the lowest form that any start reached, even if its bonds changed. Other isomers weren't searched for, and may lie lower.", "energies": "Differences of single points on those structures, with all electrons and scalar relativity (X2C), in x2c-TZVPPall with diffuse s, p and d functions (on H, x2c-TZVPall with a diffuse s). Each electronic state is the lowest found in ωB97X-D3(BJ), and the other methods start from it. Open shells are unrestricted, and so is a singlet where that was found to lower it. The main method is ωB97M-V, whose VV10 term is added after convergence, and B2GP-PLYP is a double hybrid. Each species has the spin that is lowest in ωB97M-V, unless all three other functionals put another lower. PBE0, and r²SCAN more so, tend to spread a hole or an extra electron too widely, which makes such ions too stable. An anion counts only if it holds its electron, in ωB97M-V and at its own structure, since the energy of one that doesn't depends on the basis.", "CCSD(T)": "On BHandHLYP's determinant of the same state, in x2c-QZVPPall with diffuse s to f functions (on H, x2c-TZVPPall with diffuse s and p). The empty orbitals are cut to the natural ones with fillings over about 10⁻⁴, and MP2 adds the rest. The valence is correlated, with the outer core of groups 1 to 12 and the filled d shell of groups 13 and 14. It isn't extrapolated to a complete basis.", "shared_terms": "Every method's value includes the same spin–orbit shift, from two-component X2C with Boettger's screening, in a split-valence basis, with 30% exact and 70% non-collinear Slater exchange, whose spin part is scaled where a transition metal's spin would otherwise change. In tests that scaling itself lowered a state by up to 0.14 eV (2% of an ionisation energy), and which states had it isn't recorded. The shift can also miss much of a degenerate level's lowering, which matters most in small radicals of heavy metals. Adiabatic values and thresholds are for 0 K, with the same unscaled zero-point energies. Vertical ones have none. An affinity is positive where the anion lies below the neutral.", "neutrals_whose_search_was_refined_in_PBE0-D3(BJ)_in_dft": ["LaCl2(SH)", "LaCl2", "SH"]}, "checks_against_measurements": ["On 24 measured vertical ionisation energies of transition metals' compounds (d⁰ and d¹⁰ halides and oxides, metallocenes and two carbonyls), ωB97M-V is off by a mean of 0.22 eV (2.3%), which passes the limit of 5% that was set beforehand, as do its trends. It had no case like this one, so this counts as unchecked.", "On 23 measured adiabatic ionisation energies of transition metals' compounds (small oxides, carbonyls, Cp compounds and three monofluorides), ωB97M-V is off by a mean of 0.22 eV (2.9%), which passes the limit of 5% that was set beforehand, as do its trends. It had no case like this one, so this counts as unchecked.", "On 36 measured adiabatic electron affinities of transition metals' compounds (mostly oxides and carbonyls, with only two halides), ωB97M-V is off by a mean of 0.20 eV (9.8%), which passes the limit of 12% that was set beforehand, as do its trends. It had no case like this one, so this counts as unchecked.", "On 14 measured vertical detachment energies (two thirds of them of metal halides' closed-shell anions), ωB97M-V is off by a mean of 0.13 eV (2.7%), but that is too few to judge. It gave no value for 1 more. Its mean signed error is -2.0%, and its largest is 0.22 eV. Its differences between related molecules are 17% off, and 5 of the 5 that are clearly not zero have the right sign. The other methods' mean errors are PBE0-D3(BJ) 11.1% on 14, r²SCAN-D4 15.0% on 14, B2GP-PLYP-D3(BJ) 5.4% on 14, CCSD(T) 1.2% on 14.", "On 16 measured thresholds of dissociative ionisation (of halomethanes, three hydrides and three carbonyls), ωB97M-V is off by a mean of 0.25 eV (2.1%), which passes the limit of 3% that was set beforehand, as do its trends. It had no case like this one, so this counts as unchecked.", "Vertical affinities and the other thresholds have no check of their own."], "check_of_the_search": "120 of these molecules, of up to 25 atoms, were drawn at random and calculated again from other starts, with twice the search. Of 63 main-group ones, 59 kept their ionisation energies and adiabatic affinity within 0.05 eV (about 0.5% of an ionisation energy), and in 1 a value changed by over 0.2 eV or only one search found the ion. Of 57 with a transition metal, 54 kept their ionisation energies and adiabatic affinity within 0.05 eV (about 0.5% of an ionisation energy), and in none a value changed by over 0.2 eV or only one search found the ion.", "check_in_a_second_code": "Psi4 1.11 repeated ωB97M-V's single points for 56 small molecules drawn at random, from its own first guess and with no search for the electronic state. Of 99 adiabatic ionisation energies and affinities, 88 agree within 0.02 eV (about 0.2% of an ionisation energy, or 1% of an affinity), and 9 differ by over 0.1 eV. In 8 of those Psi4's total energies are the higher, as they would be if it stopped in a higher state. The median difference is 0.3 meV. ", "ionisation": {"vertical_ionisation_energy": {"eV": {"ωB97M-V": 9.81, "PBE0-D3(BJ)": 9.71, "r²SCAN-D4": 9.55, "B2GP-PLYP-D3(BJ)": 9.75, "CCSD(T)": 9.84}, "agreement": "They agree on its sign, and span 0.29 eV (3% of ωB97M-V's).", "of_which_eV": {"spin–orbit": 0.0}}, "adiabatic_ionisation_energy": {"eV": {"ωB97M-V": 8.95, "PBE0-D3(BJ)": 8.81, "r²SCAN-D4": 8.74, "B2GP-PLYP-D3(BJ)": 8.91, "CCSD(T)": 8.99}, "agreement": "They agree on its sign, and span 0.25 eV (3% of ωB97M-V's).", "of_which_eV": {"zero-point": 0.01, "spin–orbit": -0.01}}, "the_ion's_relaxation_from_the_neutral's_structure_in_ωB97M-V_eV": -0.87, "the_orbital_that_is_emptied_in_ωB97M-V": {"percent_on": {"S 3p": 88, "La 5d": 9}, "rms_radius_Å": 1.4, "without_that_electron_it_is_a": "doublet"}}, "attachment": {"vertical_electron_affinity": {"eV": {"ωB97M-V": 1.17, "PBE0-D3(BJ)": 1.31, "r²SCAN-D4": 1.33, "B2GP-PLYP-D3(BJ)": 1.29, "CCSD(T)": 1.33}, "agreement": "They agree on its sign, and span 0.16 eV (14% of ωB97M-V's).", "of_which_eV": {"spin–orbit": 0.0}}, "adiabatic_electron_affinity": {"eV": {"ωB97M-V": 1.3, "PBE0-D3(BJ)": 1.39, "r²SCAN-D4": 1.43, "B2GP-PLYP-D3(BJ)": 1.4, "CCSD(T)": 1.45}, "agreement": "They agree on its sign, and span 0.15 eV (12% of ωB97M-V's).", "of_which_eV": {"zero-point": 0.02, "spin–orbit": 0.01}}, "anion's_vertical_detachment_energy": {"eV": {"ωB97M-V": 1.38, "PBE0-D3(BJ)": 1.5, "r²SCAN-D4": 1.5, "B2GP-PLYP-D3(BJ)": 1.48, "CCSD(T)": 1.52}, "agreement": "They agree on its sign, and span 0.14 eV (10% of ωB97M-V's).", "of_which_eV": {"spin–orbit": 0.0}}, "the_ion's_relaxation_from_the_neutral's_structure_in_ωB97M-V_eV": -0.1, "the_extra_electron's_orbital_in_the_relaxed_anion_in_ωB97M-V": {"percent_on": {"La 5d": 46, "La 6s": 42, "beyond the free atoms' filled and partly filled shells": 12}, "rms_radius_Å": 2.4, "without_that_electron_it_is_a": "singlet"}}, "breaking": {"a_threshold_is": "The least energy that an electron has to bring, for two parts at rest in their lowest forms. An ion can appear later than that, since no barrier or rate of breaking is calculated, and attachment happens only at the molecule's resonances, which aren't calculated either. A negative threshold means that the step gives out energy. To break a bond into neutrals or an ion pair, an electron usually has to excite the molecule first, which can take several eV more than the energy given. Only the breaks that are listed were calculated, and another, such as one within a ligand or the loss of H2 or HX, may need less.", "breaks": [{"parts": [{"species": "LaCl(SH)", "name": "chloro(sulfanyl)lanthanum", "spins": {"LaCl(SH)": "doublet", "LaCl(SH)⁺": "singlet", "LaCl(SH)⁻": "singlet"}, "in_ωB97M-V_eV": {"adiabatic ionisation energy": 5.68, "adiabatic electron affinity": 1.3}}, {"species": "Cl", "name": "chlorine atom", "spins": {"Cl": "doublet", "Cl⁺": "triplet", "Cl⁻": "singlet"}, "in_ωB97M-V_eV": {"adiabatic ionisation energy": 12.99, "adiabatic electron affinity": 3.59}}], "thresholds": [{"bond dissociation energy at 0 K": "LaCl2(SH) → LaCl(SH) + Cl", "eV": {"ωB97M-V": 5.44, "PBE0-D3(BJ)": 5.26, "r²SCAN-D4": 5.3, "B2GP-PLYP-D3(BJ)": 5.26, "CCSD(T)": 5.3}, "agreement": "They agree on its sign, and span 0.18 eV (3% of ωB97M-V's).", "of_which_eV": {"zero-point": -0.03, "spin–orbit": -0.05}}, {"dissociative ionisation": "e⁻ + LaCl2(SH) → LaCl(SH)⁺ + Cl + 2 e⁻", "eV": {"ωB97M-V": 11.12, "PBE0-D3(BJ)": 11.01, "r²SCAN-D4": 11.04, "B2GP-PLYP-D3(BJ)": 11.01, "CCSD(T)": 11.06}, "agreement": "They agree on its sign, and span 0.11 eV (1% of ωB97M-V's).", "of_which_eV": {"zero-point": -0.01, "spin–orbit": -0.05}, "dissociation_energy_of_LaCl2(SH)⁺_into_these_in_ωB97M-V_eV": 2.17}, {"dissociative ionisation": "e⁻ + LaCl2(SH) → LaCl(SH) + Cl⁺ + 2 e⁻", "eV": {"ωB97M-V": 18.42, "PBE0-D3(BJ)": 18.24, "r²SCAN-D4": 18.33, "B2GP-PLYP-D3(BJ)": 18.14, "CCSD(T)": 18.21}, "agreement": "They agree on its sign, and span 0.28 eV (2% of ωB97M-V's).", "of_which_eV": {"zero-point": -0.03, "spin–orbit": -0.02}, "dissociation_energy_of_LaCl2(SH)⁺_into_these_in_ωB97M-V_eV": 9.48}, {"dissociative attachment": "e⁻ + LaCl2(SH) → LaCl(SH)⁻ + Cl", "eV": {"ωB97M-V": 4.14, "PBE0-D3(BJ)": 4.06, "r²SCAN-D4": 4.11, "B2GP-PLYP-D3(BJ)": 3.99, "CCSD(T)": 3.86}, "agreement": "They agree on its sign, and span 0.28 eV (7% of ωB97M-V's).", "of_which_eV": {"zero-point": -0.04, "spin–orbit": -0.05}, "dissociation_energy_of_LaCl2(SH)⁻_into_these_in_ωB97M-V_eV": 5.43}, {"dissociative attachment": "e⁻ + LaCl2(SH) → LaCl(SH) + Cl⁻", "eV": {"ωB97M-V": 1.85, "PBE0-D3(BJ)": 1.74, "r²SCAN-D4": 1.73, "B2GP-PLYP-D3(BJ)": 1.75, "CCSD(T)": 1.78}, "agreement": "They agree on its sign, and span 0.12 eV (6% of ωB97M-V's).", "of_which_eV": {"zero-point": -0.03, "spin–orbit": -0.01}, "dissociation_energy_of_LaCl2(SH)⁻_into_these_in_ωB97M-V_eV": 3.15}, {"ion pair": "e⁻ + LaCl2(SH) → LaCl(SH)⁺ + Cl⁻ + e⁻", "eV": {"ωB97M-V": 7.53, "PBE0-D3(BJ)": 7.49, "r²SCAN-D4": 7.47, "B2GP-PLYP-D3(BJ)": 7.51, "CCSD(T)": 7.54}, "agreement": "They agree on its sign, and span 0.07 eV (1% of ωB97M-V's).", "of_which_eV": {"zero-point": -0.01, "spin–orbit": -0.01}}]}, {"parts": [{"species": "LaCl2", "name": "lanthanum dichloride", "spins": {"LaCl2": "doublet", "LaCl2⁺": "singlet", "LaCl2⁻": "singlet"}, "in_ωB97M-V_eV": {"adiabatic ionisation energy": 5.86, "adiabatic electron affinity": 1.28}}, {"species": "SH", "name": "sulfanyl radical", "spins": {"SH": "doublet", "SH⁺": "triplet", "SH⁻": "singlet"}, "in_ωB97M-V_eV": {"adiabatic ionisation energy": 10.39, "adiabatic electron affinity": 2.27}}], "thresholds": [{"bond dissociation energy at 0 K": "LaCl2(SH) → LaCl2 + SH", "eV": {"ωB97M-V": 4.05, "PBE0-D3(BJ)": 3.93, "r²SCAN-D4": 3.89, "B2GP-PLYP-D3(BJ)": 3.94, "CCSD(T)": 3.97}, "agreement": "They agree on its sign, and span 0.16 eV (4% of ωB97M-V's).", "of_which_eV": {"zero-point": -0.06, "spin–orbit": -0.04}}, {"dissociative ionisation": "e⁻ + LaCl2(SH) → LaCl2⁺ + SH + 2 e⁻", "eV": {"ωB97M-V": 9.91, "PBE0-D3(BJ)": 9.87, "r²SCAN-D4": 9.83, "B2GP-PLYP-D3(BJ)": 9.9, "CCSD(T)": 9.9}, "agreement": "They agree on its sign, and span 0.08 eV (1% of ωB97M-V's).", "of_which_eV": {"zero-point": -0.06, "spin–orbit": -0.04}, "dissociation_energy_of_LaCl2(SH)⁺_into_these_in_ωB97M-V_eV": 0.96}, {"dissociative ionisation": "e⁻ + LaCl2(SH) → LaCl2 + SH⁺ + 2 e⁻", "eV": {"ωB97M-V": 14.44, "PBE0-D3(BJ)": 14.28, "r²SCAN-D4": 14.27, "B2GP-PLYP-D3(BJ)": 14.23, "CCSD(T)": 14.31}, "agreement": "They agree on its sign, and span 0.21 eV (1% of ωB97M-V's).", "of_which_eV": {"zero-point": -0.07, "spin–orbit": -0.01}, "dissociation_energy_of_LaCl2(SH)⁺_into_these_in_ωB97M-V_eV": 5.49}, {"dissociative attachment": "e⁻ + LaCl2(SH) → LaCl2⁻ + SH", "eV": {"ωB97M-V": 2.77, "PBE0-D3(BJ)": 2.81, "r²SCAN-D4": 2.7, "B2GP-PLYP-D3(BJ)": 2.67, "CCSD(T)": 2.51}, "agreement": "They agree on its sign, and span 0.30 eV (11% of ωB97M-V's).", "of_which_eV": {"zero-point": -0.07, "spin–orbit": -0.05}, "dissociation_energy_of_LaCl2(SH)⁻_into_these_in_ωB97M-V_eV": 4.07}, {"dissociative attachment": "e⁻ + LaCl2(SH) → LaCl2 + SH⁻", "eV": {"ωB97M-V": 1.79, "PBE0-D3(BJ)": 1.74, "r²SCAN-D4": 1.69, "B2GP-PLYP-D3(BJ)": 1.76, "CCSD(T)": 1.72}, "agreement": "They agree on its sign, and span 0.10 eV (6% of ωB97M-V's).", "of_which_eV": {"zero-point": -0.07, "spin–orbit": -0.01}, "dissociation_energy_of_LaCl2(SH)⁻_into_these_in_ωB97M-V_eV": 3.08}, {"ion pair": "e⁻ + LaCl2(SH) → LaCl2⁺ + SH⁻ + e⁻", "eV": {"ωB97M-V": 7.64, "PBE0-D3(BJ)": 7.67, "r²SCAN-D4": 7.62, "B2GP-PLYP-D3(BJ)": 7.72, "CCSD(T)": 7.65}, "agreement": "They agree on its sign, and span 0.10 eV (1% of ωB97M-V's).", "of_which_eV": {"zero-point": -0.06, "spin–orbit": -0.01}}]}], "notes": ["In ωB97M-V the lowest dissociative ionisation here is e⁻ + LaCl2(SH) → LaCl2⁺ + SH + 2 e⁻, at 9.91 eV. It's the lowest in the other methods too.", "In ωB97M-V the lowest dissociative attachment here is e⁻ + LaCl2(SH) → LaCl2 + SH⁻, at 1.79 eV. Another is lower in B2GP-PLYP-D3(BJ)."]}, "structures": [{"species": "LaCl2(SH)", "spin": "singlet", "in_ωB97X-D3(BJ)": {"parts": [{"part": "La", "count": 1, "Hirshfeld_charge_e": 0.94}, {"part": "Cl", "count": 2, "distances_Å": {"La–Cl": 2.6}, "Hirshfeld_charge_e": -0.33}, {"part": "SH", "count": 1, "distances_Å": {"La–S": 2.677}, "Hirshfeld_charge_e": -0.27}], "angles_degrees": {"Cl–La–Cl": [124], "Cl–La–S": [116, 119]}, "zero_point_energy_eV": 0.28, "harmonic_wavenumbers_cm⁻¹": "10 63 66 242 311 332 344 428 2717", "atoms_Å": "La 0.000 0.000 0.000; Cl -0.982 1.570 -1.824; Cl 2.481 -0.774 0.096; S -1.616 -0.536 2.066; H -2.599 0.169 1.480"}}, {"species": "LaCl2(SH)⁺", "spin": "doublet", "⟨S²⟩_in_ωB97M-V": 0.75, "starts_relaxed": {"by the learned potential": 22, "by DFT": 8}, "in_ωB97X-D3(BJ)": {"parts": [{"part": "La", "count": 1, "Hirshfeld_charge_e": 1.15, "Hirshfeld_spin": 0.01}, {"part": "Cl", "count": 1, "distances_Å": {"La–Cl": 2.562}, "Hirshfeld_charge_e": -0.16, "Hirshfeld_spin": 0.19}, {"part": "Cl", "count": 1, "distances_Å": {"La–Cl": 2.504}, "Hirshfeld_charge_e": -0.21, "Hirshfeld_spin": 0.0}, {"part": "SH", "count": 1, "distances_Å": {"La–S": 2.852}, "Hirshfeld_charge_e": 0.22, "Hirshfeld_spin": 0.8}], "angles_degrees": {"Cl–La–Cl": [108], "Cl–La–S": [65, 99]}, "zero_point_energy_eV": 0.292, "harmonic_wavenumbers_cm⁻¹": "44 72 111 228 330 356 384 471 2717", "atoms_Å": "La 0.000 0.000 0.000; Cl -1.458 1.972 -0.740; Cl 1.756 0.881 1.551; S -2.288 0.495 1.628; H -1.631 1.455 2.306"}}, {"species": "LaCl2(SH)⁻", "spin": "doublet", "⟨S²⟩_in_ωB97M-V": 0.75, "starts_relaxed": {"by the learned potential": 22, "by DFT": 7}, "in_ωB97X-D3(BJ)": {"parts": [{"part": "La", "count": 1, "Hirshfeld_charge_e": 0.24, "Hirshfeld_spin": 0.95}, {"part": "Cl", "count": 2, "distances_Å": {"La–Cl": 2.671}, "Hirshfeld_charge_e": -0.42, "Hirshfeld_spin": 0.02}, {"part": "SH", "count": 1, "distances_Å": {"La–S": 2.755}, "Hirshfeld_charge_e": -0.39, "Hirshfeld_spin": 0.02}], "angles_degrees": {"Cl–La–Cl": [119], "Cl–La–S": [110, 116]}, "zero_point_energy_eV": 0.262, "harmonic_wavenumbers_cm⁻¹": "38 57 64 99 267 281 290 413 2715", "atoms_Å": "La 0.000 0.000 0.000; Cl -0.812 2.004 -1.568; Cl 2.618 -0.482 0.267; S -1.497 -0.079 2.312; H -2.365 0.741 1.695"}}], "run_times": ["ωB97X-D3(BJ) relaxations of a neutral species, with its vibrations, and its single points in four functionals and with spin–orbit coupling, and its ions at that structure, its Hartree–Fock orbitals and its dipole in small fields, in PySCF, 5 runs (1 to 5 atoms): 20 to 494 s each on 4 vCPUs (AMD EPYC).", "CCSD(T) in a quadruple-zeta basis, in PySCF, 12 runs (3 to 5 atoms): 60 to 3,147 s each on 8 vCPUs (AMD EPYC, Intel Xeon).", "search over the ions' shapes, conformers and spins, with the learned potential OrbMol-v2, 3 runs (3 to 5 atoms): 16 to 32 s each on 4 vCPUs (AMD EPYC, Intel Xeon).", "ωB97X-D3(BJ) relaxations of a cation, with its vibrations, and its single points in four functionals and with spin–orbit coupling, in PySCF, 5 runs (1 to 5 atoms): 14 to 778 s each on 4 vCPUs (AMD EPYC, Intel Xeon).", "ωB97X-D3(BJ) relaxations of an anion, with its vibrations, and its single points in four functionals and with spin–orbit coupling, in PySCF, 5 runs (1 to 5 atoms): 13 to 876 s each on 4 vCPUs (AMD EPYC).", "search over shapes, conformers and spins, with the learned potential OrbMol-v2 (4 atoms): 20 s on 4 vCPUs (AMD EPYC).", "CCSD(T) in a quadruple-zeta basis, in PySCF, 6 runs (1 to 2 atoms): 6 to 18 s each on 4 vCPUs (AMD EPYC)."]}